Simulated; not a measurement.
{"formula": "K3Ce2PaS6", "space_group": "C2/m", "property": "relaxed structure and formation energy", "method": {"name": "r²SCAN+rVV10", "program": "dft", "known_error": "On compounds of Pa to Cm in our tests, with or without rVV10, it missed over 50 measured formation enthalpies by 0.07 to 0.08 eV per atom and 147 volumes by 2.2% on average. Its competing phases and elements may have used any of our builds. Put on one zero, their energies agreed within 0.13 meV per atom in nine of ten, but about one magnetic run in fifty ended in another state."}, "notes": ["A learned potential took the relaxation's first steps, and DFT finished it. No distortion of lower symmetry was looked for, except any that an order of spins or orbitals brings, so the crystal may be unstable against one.", "The values with spin–orbit coupling rest on a further run, with no atom moved and the spins started along c. All the others leave it out. With Pa to Cm we haven't tested the coupling's effect on the formation energy against measurement, and it can differ much between functionals and between programs.", "The hull is built from a list of measured and predicted phases of these elements, in the same method. Most of those were relaxed by a learned potential and then loosely by DFT, which in a few left the potential's cell as it was.", "In our tests the cohesive energies of Th to Cm missed by up to 1 eV per atom.", "The states at the Fermi level are averaged over about 0.1 eV.", "A label such as K1 counts that element's sites, in the structure's order.", "The formation energy is relative to bcc K, fcc Ce, tetragonal Pa and orthorhombic S₈.", "Our list of phases has no other structure of this formula, so none was compared.", "Few compounds of Pa have been made, so a missing competing phase is likelier than usual.", "r²SCAN leaves the 4f electron of trivalent Ce at the Fermi level, which can make an insulator a metal. A partly filled 4f shell has several states in r²SCAN, and a calculation can end in one that is up to 0.1 eV per atom above the lowest.", "A partly filled 5f shell has several states in r²SCAN, and a calculation can end in one that is up to 0.1 eV per atom above the lowest, with another gap and another ranking of the magnetic orders.", "The moments on protactinium are the spins alone, without the orbital moment, which opposes the spin and is usually as large or larger. The real moments on protactinium, and their order, may be quite different, or they may vanish.", "Protactinium has no stable isotope, so this crystal is radioactive.", "r²SCAN puts the filled 5f levels of protactinium too high and the empty ones too low, which can close a gap, and then makes its magnetic order unreliable.", "r²SCAN+rVV10 can give a metal moments that are too large, or that the real one lacks, and can choose the wrong order.", "The moment on Ce is the spin alone, without the orbital moment, which opposes the spin and is usually larger."], "caution": "Some of these results are doubtful; see the notes after them.", "values": {"formation_energy_eV_per_atom": -1.995, "energy_above_hull_meV_per_atom": 34, "cohesive_energy_eV_per_atom": 5.06, "band_gap_eV": 0.0, "states_at_fermi_level_per_eV_per_atom": 0.54, "unenhanced_sommerfeld_coefficient_mJ_per_K2_per_mol_of_atoms": 1.27, "density_g_per_cm3": 4.15, "volume_Å3_per_atom": 27.4, "magnetic_order": "ferromagnetic", "kind_of_order_is_decided_in_this_method": true, "net_moment_μB_per_formula_unit": 3.98, "formation_energy_with_spin_orbit_eV_per_atom": -1.979, "band_gap_with_spin_orbit_eV": 0.0, "states_at_fermi_level_with_spin_orbit_per_eV_per_atom": 0.76, "dimensions_of_bonding": 3, "is_polar": false, "nearest_neighbours_Å": {"Pa–S": 2.79, "Ce–S": 2.89, "K–S": 3.16}, "neighbours": {"K1": "6 S (4 at 3.16 and 2 at 3.25 Å) [KS₆ octahedron, angles 79 to 101°]", "K2": "6 S (2 at 3.17, 2 at 3.19 and 2 at 3.24 Å) [KS₆ octahedron, angles 79 to 99°]", "Ce": "6 S at 2.89 Å [CeS₆ octahedron, angles 84 to 95°]", "Pa": "6 S (4 at 2.79 and 2 at 2.80 Å) [PaS₆ octahedron]", "S1": "1 Pa at 2.80 Å, 2 Ce at 2.89 Å and 3 K (2 at 3.19 and 1 at 3.25 Å)", "S2": "1 Pa at 2.79 Å, 2 Ce at 2.89 Å and 3 K (1 at 3.16, 1 at 3.17 and 1 at 3.24 Å)"}, "lowest_mixture_of_other_formulas": [{"formula": "KCeS2", "space_group": "R-3m", "share_of_atoms": 0.667, "formation_energy_eV_per_atom": -2.144, "structure_is_from": "the Materials Project"}, {"formula": "K2PaS3", "space_group": "C2/m", "share_of_atoms": 0.167, "formation_energy_eV_per_atom": -1.804, "structure_is_from": "Alexandria"}, {"formula": "KPa2S3", "space_group": "P6_3/mmc", "share_of_atoms": 0.167, "formation_energy_eV_per_atom": -1.797, "structure_is_by_analogy": true}], "energy_above_that_mixture_meV_per_atom": 34}, "structure": {"cell": {"a": 7.225, "b": 12.507, "c": 7.669, "beta": 108.35}, "sites": [["K", "2a", 0, 0, 0], ["K", "4g", 0, 0.3314, 0], ["Ce", "4h", 0, 0.1675, 0.5], ["Pa", "2d", 0, 0.5, 0.5], ["S", "4i", 0.2465, 0, 0.7104], ["S", "8j", 0.2323, 0.3391, 0.7117]], "relaxed_in": "r²SCAN+rVV10", "before_relaxation": {"source": "a calculated one from the Alexandria database", "space_group": "C2/m", "cell": {"a": 7.175, "b": 12.425, "c": 7.795, "beta": 107.89}, "sites": [["K", "2a", 0, 0, 0], ["K", "4g", 0, 0.3314, 0], ["Ce", "4h", 0, 0.1665, 0.5], ["Pa", "2d", 0, 0.5, 0.5], ["S", "4i", 0.2474, 0, 0.7069], ["S", "8j", 0.23, 0.339, 0.707]]}}, "notes_on_the_results": {"notes": ["Through its 6 S, Ce shares edges with 3 Ce and 3 Pa. Through its 6 S, Pa shares edges with 6 Ce. That count leaves out K.", "Spin–orbit coupling's change in the states at the Fermi level is so large that it may come from a sharp peak in the density of states, and is then unreliable."]}, "run_times": {"relaxation_and_ground_state": ["The learned potential PET-MAD, first guess at the structure, which DFT may not use (12 atoms): 11 s on 4 vCPUs (Intel Xeon).", "r²SCAN+rVV10 single point (12 atoms, 30 k-points, spin-polarised): 2.9 min on 4 vCPUs (Intel Xeon).", "r²SCAN+rVV10 single point, 14 runs (spin-polarised): from 32 s (12 atoms, 108 k-points, light settings) to 12 min (24 atoms, 72 k-points, light settings) on 16 vCPUs, summing to 46 min.", "r²SCAN+rVV10 single point, 2 runs (24 atoms, 140 k-points, spin-polarised): 5.0 to 6.5 min each on 32 vCPUs (AMD EPYC).", "r²SCAN+rVV10 relaxation, 2 runs (12 atoms, spin-polarised): 2.9 min (5×5×5 k-mesh, 2 steps) and 5.2 min (135 k-points, 7 steps) on 16 vCPUs (Intel Xeon).", "r²SCAN+rVV10 relaxation (24 atoms, 60 k-points, spin-polarised, 4 steps): 6.3 min on 32 vCPUs (AMD EPYC).", "r²SCAN+rVV10 single point, 4 runs: from 4 s (12 atoms, 96 k-points, light settings) to 1.9 min (24 atoms, 144 k-points, spin-polarised) on 16 vCPUs, summing to 2.5 min.", "r²SCAN+rVV10 relaxation (24 atoms, 60 k-points, spin-polarised, 4 steps): 95 s on 16 vCPUs (Intel Xeon).", "r²SCAN+rVV10 single point with band energies, 3 runs (12 atoms, 256 k-points, spin-polarised): from 3.8 min (bands at 209 k-points) to 6.1 min (bands at 28 k-points) on 16 vCPUs (Intel Xeon), summing to 15 min.", "r²SCAN+rVV10 single point with density of states (12 atoms, 63 k-points, 504-point k-mesh for the density of states, spin-polarised): 1.9 min on 16 vCPUs (AMD EPYC).", "r²SCAN+rVV10+SOC single point with density of states (12 atoms, 63 k-points, 504-point k-mesh for the density of states): 4.7 min on 16 vCPUs (AMD EPYC).", "Together these used 31 vCPU-hours."]}}